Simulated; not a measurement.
{"formula": "Ca3InP3", "space_group": "Pnma", "property": "point defect", "of": {"defect": "Yb on Ca's site", "site": ["Ca", "4c", 0.2698, 0.25, 0.2896]}, "method": {"name": "r²SCAN supercell at one k-point, searched from several starting structures in PBEsol, corrected for its size, and set against HSE06's band edges", "program": "VASP 6.6.1, with our DFT code for the band edges and the permittivity, and pydefect 0.10.1 for the correction", "known_error": "Levels of a 4f shell weren't checked against measurement, but in r²SCAN Eu's lay 1.1 and 2.9 eV nearer the valence band, in two crystals, than an empirical model of spectra puts them; formation energies were 0.5 eV off for Schottky and Frenkel pairs, nearly all in halides, and a like calculation of neutral oxygen vacancies was 0.8 eV off."}, "notes": ["An electron that might trap itself beside it wasn't sought. Only the nearest neighbours are listed, so longer bonds may be left out.", "The remaining notes are on the crystal's structure and ground state.", "The gap in r²SCAN is typically 20 to 30% too narrow, by our tests."], "caution": "Some of these results are doubtful; see the notes after them.", "values": {"stable_charges": null, "transition_levels": null, "formation_energy_with_fermi_level_at_valence_band_top_eV": null, "formation_energy_with_fermi_level_in_mid_gap_eV": null}, "structure": {"cell": {"a": 12.064, "b": 4.145, "c": 13.512}, "sites": [["Ca", "4c", 0.0665, 0.25, 0.1016], ["Ca", "4c", 0.2698, 0.25, 0.2896], ["Ca", "4c", 0.3471, 0.25, 0.0053], ["In", "4c", 0.0508, 0.25, 0.7], ["P", "4c", 0.0511, 0.25, 0.367], ["P", "4c", 0.1028, 0.25, 0.8865], ["P", "4c", 0.2526, 0.25, 0.6287]], "relaxed_in": "r²SCAN", "starting_structure": "a calculated one from the Materials Project"}, "ground_state": {"method": "r²SCAN", "program": "our DFT code", "energy_above_hull_meV_per_atom": 0, "magnetic_order": "none"}, "notes_on_the_results": {"notes": ["Charges from +2 to −2 were calculated, in a supercell of 84 atoms whose images lie 12.1 Å apart. There, at one mean-value k-point, away from Γ, VASP relaxed 18 defect structures with PBEsol, and then, with r²SCAN, the best at each charge that the defect held. A relaxation stops, often at its first step in the second functional, once it is predicted to gain under 4 meV more in the first or 8 meV in the second, and that gain is counted. One that runs out of steps may have up to 50 meV left. The size correction (after Kumagai and Oba) uses a static permittivity of 16 to 22 by axis. Of three sites it is on the one that is lowest at a charge of 0, by 0.08 and 0.09 eV in PBEsol. Its other charges were started only there, and on another site its levels may differ.", "The band edges are HSE06's, by our DFT code, 1.7 eV apart. Aligned by the mean electrostatic potential, HSE06's valence-band top lies 0.25 eV below r²SCAN's, and its conduction-band bottom 0.11 eV above r²SCAN's, whose gap is 1.31 eV with the supercell's settings. Unless it is said below, a deep level stays put while those edges move, so its depth changes by that edge's shift.", "The defect's levels aren't settled, since at a charge of +2, +1 and −2 a run didn't finish or didn't settle.", "The study goes on without counting those runs of the defect, so none of the numbers below is settled. That leaves no calculated state at a charge of −2, though one there may be stable. It may lie far lower, so any formation energy below may be far too high, and any charge beyond those that were calculated is a guess. As the Fermi level rises through the gap, the defect's charge goes from +1 to 0. (+1/0) lies 0.56 eV above the valence-band top and 1.11 eV below the conduction-band bottom.", "At a charge of 0, it has 5 P at 2.79 to 2.96 Å and 2 In at 3.21 Å, where Ca had 5 P at 2.84 to 3.02 Å and 2 In at 3.23 Å. At a charge of +1, with one unpaired electron and 71% of the atoms' spin on one Yb, it has 5 P at 2.79 to 2.92 Å and 2 In at 3.22 Å, where Ca had 5 P at 2.84 to 3.02 Å and 2 In at 3.23 Å.", "Formation energy, not settled: 0.18 eV with the Fermi level in mid-gap (−0.38 eV at the valence-band top and 0.18 eV at the conduction-band bottom), under the conditions of growth that favour the defect most, with chemical potentials, counted from the elements at 0 K, of −2.06 eV for Yb and −1.82 eV for Ca, in equilibrium with solid CaIn₂P₂ from the Materials Project, solid YbP from the Materials Project and solid Yb₄P₃ (structure by analogy). Where the energy is below zero, the defect would form until it had moved the Fermi level.", "At a charge of +1 the defect can capture an electron from the conduction-band bottom, which frees 1.11 eV. Its luminescence isn't settled, since its levels aren't, so these numbers are only for information. The atoms then move, by 1.1 amu^½ Å in mass-weighted distance, and give 0.16 eV to phonons, so the emission peaks at 0.95 eV. Of that relaxation, 0.09 eV is the correction for the cell's size, mostly for the ions' polarisation beyond it. The motion and its forces are only those within the cell. They relax too little within the cell for the phonons' energy to be told from noise, but by a classical estimate the band is 0.22 eV wide at half its height at 300 K. As it came, that energy is 31 meV, for a Huang–Rhys factor of 5.2, which is only for information. The two states' parabolas cross 1.4 eV up, which is the classical barrier to capture without light. Any error in HSE06's gap passes into these energies.", "At a charge of +2, +1 and −2 at least one starting structure didn't settle, or rearranged the whole cell, and is left out. Where Yb has a partly filled d or f shell, its levels are less sure, since r²SCAN misplaces such a shell. Spin–orbit coupling is left out, though it is strong in the f shell of Yb. Not every starting structure settled in the search for a distortion that traps a hole at a charge of 0, so a lower state at a charge of +1 may have been missed."]}, "run_times": {"this_property": ["Our DFT code, r²SCAN single point (28 atoms, 20 k-points): 23 s on 4 vCPUs (Intel Xeon 6975P-C).", "Our DFT code, HSE06 single point with band energies (28 atoms, 12 k-points, bands at 1 k-point): 2.0 min on 32 vCPUs (Intel Xeon).", "Our DFT code, r²SCAN single point with band energies (28 atoms, 32 k-points, bands at 4 k-points): 13 s on 16 vCPUs (Intel Xeon).", "Our DFT code, r²SCAN DFPT Γ-point phonons, permittivity and Born charges with their ground state (28 atoms, 40 k-points, 176-point k-mesh for the density and further k-points of its own for the field's response): 7.5 min on 16 vCPUs (AMD EPYC).", "pydefect, finite-size charge corrections, 15 runs: 2 to 4 s each on 4 vCPUs, summing to 40 s.", "Its runs, timed or not, include those on the perfect crystal, and any on an element, but not those behind its hull of competing phases."]}}